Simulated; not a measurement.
{"formula": "PdSe", "space_group": "P4_2/mbc", "property": "elastic stiffness", "method": {"name": "r²SCAN, from the stresses under strains of about 1% with the atoms relaxed, at 0 K", "program": "dft", "known_error": "In our tests of r²SCAN on semiconductors and insulators without moments, the bulk modulus was typically 6% from the measured one (167 crystals), and the shear modulus 4%, mostly too high (57). The strained cells have tetrahedra with Blöchl's correction."}, "notes": ["The constants are the independent ones, in Voigt's notation, with x along a and y in the plane of a and b.", "The first three moduli are a polycrystal's, as Hill's means of Reuss's and Voigt's bounds, and they give the sound speeds and the Debye temperature. The hydrostatic bulk modulus is a single crystal's, in the limit of zero pressure. The minimum conductivity is Cahill's estimate of what vibrations alone would carry in the same solid fully disordered, at high temperature, and isn't the crystal's.", "An elastically stable crystal can still have unstable vibrations."], "caution": "The crystal's structure or ground state is in some doubt; see the notes after the results.", "structure": {"cell": {"a": 11.688, "c": 7.057}, "sites": [["Pd", "8g", 0.1128, 0.6128, 0.25], ["Pd", "8h", 0.0448, 0.1303, 0], ["Pd", "8h", 0.2314, 0.3578, 0], ["Se", "8g", 0.4036, 0.9036, 0.25], ["Se", "16i", 0.1103, 0.823, 0.2245]], "relaxed_in": "r²SCAN", "starting_structure": "a measured one from the Crystallography Open Database"}, "values": {"bulk_modulus_GPa": 104, "shear_modulus_GPa": 24.6, "young_modulus_GPa": 68.4, "poisson_ratio": 0.39, "elastically_stable": true, "elastic_constants_GPa": {"C11": 171, "C12": 72.7, "C13": 76.0, "C33": 147, "C44": 13.7, "C66": 24.0}, "density_g_per_cm3": 7.66, "hydrostatic_bulk_modulus_GPa": 104, "bulk_modulus_bounds_GPa": [104, 104], "shear_modulus_bounds_GPa": [21.3, 27.9], "universal_anisotropy_index": 1.5, "bulk_over_shear_modulus": 4.23, "young_moduli_along_x_y_z_GPa": [123, 123, 99.6], "linear_compressibilities_along_x_y_z_per_TPa": [2.93, 2.93, 3.77], "longitudinal_sound_speed_km_per_s": 4.22, "transverse_sound_speed_km_per_s": 1.79, "mean_sound_speed_km_per_s": 2.03, "debye_temperature_K": 222, "minimum_lattice_thermal_conductivity_W_per_m_K": 0.59}, "measured": ["Measured on PdSe (P42/m): density 7.8 g/cm³."], "ground_state": {"method": "r²SCAN", "program": "dft", "energy_above_hull_meV_per_atom": 0, "magnetic_order": "none"}, "notes_on_the_results": {"notes": ["The remaining notes are on the crystal's structure and ground state.", "In r²SCAN, a gap as narrow as this crystal's is often half the real one, or less."]}, "run_times": {"this_property": ["r²SCAN relaxation in a fixed cell for the elastic constants, 5 runs (48 atoms, 225 k-points): from 45 s (1 step) to 3.0 min (5 steps) on 16 vCPUs (AMD EPYC), summing to 11 min.", "r²SCAN single point for the elastic constants (48 atoms, 225 k-points): 54 s on 16 vCPUs (AMD EPYC).", "Together these used 3.3 vCPU-hours."]}}